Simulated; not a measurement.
{"formula": "Pr3Mn4Sn4", "space_group": "Immm", "property": "Mössbauer parameters", "of": {"nucleus": "119Sn"}, "method": {"name": "r²SCAN", "program": "our DFT code", "known_error": "In our tests its isomer shifts missed 27 measured ones by 0.12 mm/s on average, and its splittings were typically a quarter off, and too large for tin(II)."}, "notes": ["The parameters are for atoms at rest. Velocities are for the γ ray of 23.87 keV. The splitting has the sign of eQVzz, for the excited level's tabulated quadrupole moment Q of −132 mb (Stone, IAEA, INDC(NDS)-0833, 2021). A site's number counts its element's sites in the structure's order.", "The hyperfine field rests on the calculated magnetic order, leaves out its orbital and dipolar parts, and isn't given as a value. At Sb in Pd₂MnSb it was 15% too large (Phys. Rev. C 13, OSTI 7362589).", "The isomer shift is against CaSnO₃ or SnO₂, from the density at the nucleus by a straight line that is fitted to the measured shifts of 27 sites. How well it ranks similar crystals hasn't been tested. Any hyperfine field from the 4f moments of Pr is left out.", "Spin–orbit coupling is left out, which can move the gradients at and beside Sn. In our tests it moved some heavy elements' by next to nothing, and Bi's in Bi₂Se₃ by over half.", "The gradients are those of the magnetic state, whose order, uneven filling of the orbitals or slight distortion can give a site a gradient or an asymmetry that the structure's symmetry forbids.", "The remaining notes are on the crystal's structure and ground state.", "Pr is calculated as trivalent, with its 4f electrons held in the core, so their moment and levels are left out. Its PAW file is pslibrary's, regenerated with an added f projector that was set by agreement with VASP.", "The ground state's values with spin–orbit coupling are our DFT code's without it, plus the changes that VASP finds in r²SCAN, since our DFT code can't add it with our PAW files that hold 4f electrons in the core.", "r²SCAN can give a metal moments that are too large, or that the real one lacks, and can choose the wrong order.", "r²SCAN's large moments on Mn made several metals' volumes over 5% too large in our tests."], "structure": {"cell": {"a": 4.642, "b": 7.534, "c": 15.182}, "sites": [["Pr", "2a", 0, 0, 0], ["Pr", "4j", 0.5, 0, 0.3742], ["Mn", "8l", 0, 0.3137, 0.3266], ["Sn", "4h", 0, 0.196, 0.5], ["Sn", "4i", 0, 0, 0.2177]], "relaxed_in": "r²SCAN", "starting_structure": "a calculated one from the Materials Project"}, "values": {"sites": {"Sn1": {"isomer_shift_mm_per_s": 1.81, "quadrupole_splitting_mm_per_s": -1.18, "Vzz_1e21_V_per_m2": 14.2, "asymmetry": 0.05, "Vzz_axis": "along b (towards a neighbouring Sn)", "contact_hyperfine_field_T": null}, "Sn2": {"isomer_shift_mm_per_s": 1.63, "quadrupole_splitting_mm_per_s": -0.54, "Vzz_1e21_V_per_m2": 6.29, "asymmetry": 0.42, "Vzz_axis": "along b", "contact_hyperfine_field_T": null}}, "mean_isomer_shift_mm_per_s": 1.72}, "ground_state": {"method": "r²SCAN", "program": "our DFT code", "energy_above_hull_meV_per_atom": 0, "magnetic_order_without_4f_moments": "antiferromagnetic"}, "notes_on_the_results": {"notes": ["At Sn1 the calculation gives a contact hyperfine field of zero.", "At Sn2 the calculation gives a contact hyperfine field of size 10.4 T.", "By Löwdin's projections, Sn1's valence shell holds 1.40 s and 3.25 p electrons, of which the p orbital along the axis of Vzz holds 0.94 electrons, and the two across it 1.15 each on average; Sn2's valence shell holds 1.46 s and 3.62 p electrons, of which the p orbital along the axis of Vzz holds 1.21 electrons, and the two across it 1.20 each on average. These counts move charge from anions to cations, so they compare only between sites with like neighbours, and to about 0.03 electron. In our tests such counts followed large changes of a gradient, but not always those of about 10%. In a few test crystals an s electron was worth about +3.6 mm/s of shift, and a p electron −0.4."]}, "run_times": {"this_property": ["Our DFT code, r²SCAN single point with electric field gradients, 2 runs (11 atoms, spin-polarised): 62 s (432 k-points) and 96 s (960 k-points) on 16 vCPUs (AMD EPYC).", "Our DFT code, r²SCAN single point (11 atoms, 432 k-points, spin-polarised): 67 s on 16 vCPUs (AMD EPYC).", "Together these used 60 vCPU-minutes."]}}